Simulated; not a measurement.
{"formula": "HfPdZn", "space_group": "P-62m", "property": "orbital make-up of the electronic states", "method": {"name": "r²SCAN, with Löwdin's projections of the states", "program": "our DFT code", "known_error": "In our tests on 61 crystals, our DFT code and VASP agreed within 0.05 eV on a centre and 1 point on a share nine times in ten, but another choice of orbitals often changes a share by 10 to 60% of itself, and typically moves a centre by 0.1 eV, or by 0.3 for an early metal's d and 0.7 for a metal's p."}, "notes": ["Our DFT code projects the states on free atoms' orbitals, made orthogonal by Löwdin's method, and our own script averages over energy, so counts and shares are approximate.", "A shell's centre is the mean energy of the middle 80% of its filled states, over all its element's atoms, and its marks are the means around their 10% and 90% points. Its count includes its share of the bonds, so a formally empty shell has one too.", "In our tests against measurement (in arXiv:1505.05245 and arXiv:2007.11150), r²SCAN put the d states of Zn and Cd 1.6 to 3.2 eV too high.", "Energies are from the Fermi level, and states are counted down to −12 eV, or −17 for Hf 5d and Zn 3d. A shell may have gaps between its marks, so its centre is a mean and needn't be a level. Weight in a distant band can pull a mark far out, and the centre too.", "Densities of states are of both spins, and are converged to about 5%, except beside narrow peaks and in dips. Those at the Fermi level are averaged over about 0.1 eV, so beside a steep edge they take in its tail.", "The rest of the states lies in shells that aren't named, such as most elements' outer s, or in no orbital, as between the atoms. Most metals' empty p shells aren't projected on, so their neighbours' counts and shares take in part of that weight.", "These states are calculated without spin–orbit coupling, which would split Hf 5d."], "caution": "The crystal's structure or ground state is in some doubt; see the notes after the results.", "structure": {"cell": {"a": 7.191, "c": 3.386}, "sites": [["Hf", "3f", 0.3951, 0, 0], ["Pd", "1a", 0, 0, 0], ["Pd", "2d", "1/3", "2/3", 0.5], ["Zn", "3g", 0.7285, 0, 0.5]], "relaxed_in": "r²SCAN", "starting_structure": "a calculated one from the Open Quantum Materials Database"}, "values": {"filled_shells": {"Hf 5d": {"electrons_per_atom": 3.2, "centre_eV": -2.47, "lower_mark_eV": -5.8, "upper_mark_eV": -0.3}, "Pd 4d": {"electrons_per_atom": 9.2, "centre_eV": -4.01, "lower_mark_eV": -5.4, "upper_mark_eV": -2.7}, "Zn 3d": {"electrons_per_atom": 9.9, "centre_eV": -7.33, "lower_mark_eV": -7.5, "upper_mark_eV": -6.8}}, "states_at_the_fermi_level_per_eV_per_atom": 0.54, "mean_states_per_eV_per_atom_in_ranges_from_the_fermi_level": {"−1.5 to 0 eV": 0.55, "−0.3 to 0 eV": 0.6, "0 to 0.3 eV": 0.69, "0 to 1.5 eV": 0.46}, "shares_at_the_fermi_level_percent": {"Hf 5d": 56, "Pd 4d": 9, "Zn 3d": 1, "the rest": 34}, "states_at_the_fermi_level_per_eV_per_atom_of_its_element": {"Hf 5d": 0.92, "Pd 4d": 0.15, "Zn 3d": 0.01}}, "ground_state": {"method": "r²SCAN", "program": "our DFT code", "energy_above_hull_meV_per_atom": 17, "magnetic_order": "none"}, "notes_on_the_results": {"notes": ["Within 1.5 eV of the Fermi level the density of states, per eV and atom and averaged over about 0.1 eV, is highest (0.74) at +0.20 eV. It stays above half of that from −1.48 to +0.42 eV. Within 1.5 eV of the Fermi level it is lowest (0.14) at +1.30 eV.", "The remaining notes are on the crystal's structure and ground state.", "Another structure of this formula, one from OQMD in space group Cmcm, lies 17 meV per atom below the crystal."]}, "run_times": {"this_property": ["Our DFT code, r²SCAN single point with density of states (9 atoms, 396 k-points, 2,299-point k-mesh for the density of states): 20 s on 16 vCPUs (AMD EPYC)."]}}